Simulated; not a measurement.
{"film": "Rh", "face": "Rh(111)", "precursor": "Rh(CH2CHCH2)3", "co_reactants": ["CH3CH2OH"], "about": "A calculated cycle of thermal atomic layer deposition (ALD), in growth on one face of the film itself, so it says nothing of nucleation on another material. Its values are calculated, and use a measurement only where they say so. The precursor and the process may never have been tried, and volatility wasn't calculated. * marks an adsorbed species, (g) a gas and (s) a solid. Formulas show which atoms are joined, and no multiple bonds.", "caveat": "In rev-vdW-DF2's tests of this slab with Cl, CO and an adatom, a finer k-mesh than the energies' moved an energy of adsorption by up to 0.01 eV (0.6%), a wider cell (where the site was the same) by 0.04 eV (2.1%), and more held layers by 0.06 eV (3.0%), where the percentages are of those energies' mean size. The clean slab has no moment in rev-vdW-DF2, but r²SCAN+rVV10 has a magnetic state that is 3 meV an atom lower, which isn't used.", "series": ["Thermal ALD on Rh(111) with CH3CH2OH, in which the metal's precursor changes", "Thermal ALD on Rh(111) from Rh(CH2CHCH2)3, in which the co-reactant changes", "Thermal ALD from Rh(CH2CHCH2)3 and CH3CH2OH, in which the film or its face changes"], "conditions": "Rh(CH2CHCH2)3 at 10 Pa for 2 s, then CH3CH2OH at 100 Pa for 10 s, each followed by 5 s in vacuum.", "method": {"slab": "The slab was cut from the crystal at rev-vdW-DF2's lattice (a = 3.811 Å), and is 6.6 Å thick, with its lowest 50% of atoms held.", "dft": "Plane-wave PAW DFT in our DFT code. Each adsorbed fragment and each step was calculated alone on a slab about 11 to 14 Å wide. Learned potentials proposed poses and paths, and rev-vdW-DF2 gave the structures and the adsorbates' harmonic vibrations. r²SCAN+rVV10, optB88-vdW and RPBE are single points on those. optB88-vdW is close kin to rev-vdW-DF2, so their agreement shows little. RPBE has no dispersion, and can leave a molecule unbound on those structures, which acts as a false barrier to its landing, so its kinetics means little for bulky precursors.", "network": "The steps were listed by rule: the loss of each ligand, the scissions of small fragments, chosen transfers of H and of ligands, and the ways to volatile products. A step outside that list may be faster. A metal complex or silane that any of our cycles doses is taken only in the pose in which it lands, even where a step makes it on the face. Some have a form that is lower by 0.2 to about 2 eV, so such a step can be far too slow. A larger ligand breaks down only by the one or two routes that a rough search with the learned potential PET-MAD found easiest, and takes H in one order. That choice matters: for one Ru precursor, adding other cycles' carbon fragments cut the growth 7 to 600 times, and the precursor's own deposition thousands of times.", "rates": "Harmonic transition-state theory, on the adsorbates' own modes less a saddle's lowest, with those under 50 cm⁻¹ raised to that, and ideal gases with their full entropy. There's no tunnelling, and equivalent paths count once. Diffusion and a molecule's landing in its adsorbed state are assumed to have no barrier. An atom joins or leaves a solid, with no barrier, as a bare adatom. On a flat face a lone one usually lies well above the solid, so the last ligand may leave more easily at a real step or island. A metal atom can also do so with one of the face's O, as at a kink, and in a further run with one halogen. Either can give etching, which may or may not be real. Where DFT's layers of a compound film's own elements, or of Al or Zn, gather into islands, atoms also pass straight between those and the solids, which can speed etching as well as growth, though a step's values are a lone adatom's. Other atoms first have to leave theirs.", "simulation": "Our own mean-field rate equations, with 15 sites a nm² and nothing fitted to measurements, ran from the clean face for up to 100 cycles. Residues can go on building up for thousands, so even a growth that isn't marked as still changing may later fall, or stop. By-products never return, one with a metal, Si or B but no C or H leaves no faster than its vapour pressure in that functional allows (where it isn't also a reactant, and the calculated solids and 100 Pa of O2 can make it up; RPBE's is often many powers of ten above the others', and can give false etching), and the face keeps its structure. In a cycle, residues stay on top and block the face, and a solid that their chemical potentials favour is only noted. The precursor was also run by itself, on the steps that all its cycles on this face share, and once more with its metal's carbides, nitrides, oxides and phosphides free to grow and one atomic layer of the film within reach. Any carbon of its own can also become graphite, with no barrier, in a third such run, and in no other. In those three its own O, and its N except on a nitride, are crowded as its other fragments are. No other solid has a surface of its own, so the model can miss the growth of an oxide that ends a real window. The cycles ended sooner only where they repeated exactly, or were very slow to integrate. Any others are marked as still changing if their deposit varied by over 5% plus 0.005 atoms a nm² in the last 30, unless they swing. A swing's mean can depend on the time steps. Bare foreign adatoms that are under 1e-20 a site name no solid, unless the face also holds islands of them, or bare carbon chains.", "crowding": "A fragment's binding weakens as in DFT's layers of it, or of one with the same two or more atoms other than H, and steeply beyond the densest, which a small cell can make too sharp for a large ligand. Any other, and NH3, is raised by the layer's spreading pressure times its van der Waals footprint, and if it's volatile by at most its binding. Any attraction in DFT's layers is left out, unless single atoms gather into islands. A gas with a calculated vapour pressure counts as volatile above 1e-4 Pa, a sharp switch that can itself start or stop the growth. Only this cycle's own layers lend their curves, so another cycle on this face may crowd the same fragment differently. A molecule that may lie on top of the layer takes almost no room, so one that evaporates slowly can pile up past a layer. A metal complex's saddle is raised as its reactants are, and any other by the mean of its two sides. There are no hydrogen bonds between unlike species, so NH3 and H2O are hindered too much. In 5678 of our rev-vdW-DF2 calculations of a fragment or a saddle in a layer of another, made after this rule was chosen, the mean rise was 0.52 eV, and 0.80 eV by this rule, whose mean error was 0.50 eV (77% of the rises' mean size). 40% of those layers were of O, CO, Cl or F, and 75% on pure metals. A full layer can jam, since a step's products need their whole size in it, which can give a false lack of growth. Growth can be very sensitive to those sizes: making one residue 7% smaller cut one cycle's a hundredfold, and giving fragments that differ only in H their own sizes, in place of one, moved some onsets by over 200 K, in several functionals alike. The model also assumes that H crowds only H, that bare metal atoms crowd only each other, that a co-reactant's own O, N, halogen, Si, B, Al or Zn species crowd only each other (but for O beside a halide or oxide precursor), and that all the rest crowd each other. In DFT's layers those groups do crowd each other. The assumption stands in for a real layer's defects and for reactions on top of it, so the groups' amounts can add up to more than a real face holds. One further run has a single group. Where a layer was calculated in two cells, and its lone fragment binds more strongly in the wider one than in the narrower, that gain is left out, as is any smaller repulsion."}, "checks_against_measurements": ["This model missed our pass mark against published processes (70% of each outcome right, and temperatures within 50 K, better than guessing their median and 75% in order). So did an earlier version, whose cases guided its changes. It ran at its own doses, on flat faces, and is fitted to no case, but wasn't built blind to any. Growth counted, self-limited or not, at any temperature that the paper tried, unless one foreign solid stayed favoured. The figures are rev-vdW-DF2's. Its new cases are too few for a pass. Of 6 processes that grew the metal, it grew it in 3, but all of those are just old cases with one more dose. In 6 that grew an oxide or a nitride, it grew no metal, but nothing else either. For 7 precursors, its temperatures of decomposition were a mean 219 K from the published ones (42% of the absolute temperature; +162 K with its sign), or 120 K (23%; +40 K) if their carbon can become graphite, against 85 K for guessing their median. Many of the published ones are only upper bounds, and one is disputed. On the old cases, which are no test of the changes, it grew the metal in 19 of the 24 that did (RPBE in 4, and rev-vdW-DF2 in 2 if every adsorbate crowds every other), and wrongly in 3 of the 11 that didn't. It was off by 78 K (16%; +58 K) in 18 lowest reported temperatures of growth, against 47 K for guessing, and by 267 K (50%; +255 K) in 8 of decomposition, or 126 K (24%; +37 K) with graphite, against 86 K. Temperatures outside 50 to 650 °C count as those ends, and without graphite 9 of the 15 precursors didn't decompose below 650 °C. Most of the processes that grew the metal burn the ligands of Ru, Rh or Ir, and none confirms the model's growth from a chloride, or of a silicide or an aluminide.", "Against the tabulated enthalpies of 26 whole reactions of 12 precursors (halides, carbonyls and RuO₄), for each molecule of precursor, the mean absolute error was 1.57 eV (47% of the mean size) in rev-vdW-DF2, 1.59 (47%) in r²SCAN+rVV10, 1.94 (57%) in optB88-vdW and 1.76 (52%) in RPBE. Every one was too far uphill in every method, so the methods' spread doesn't show this error. VASP repeated three of them in all but RPBE, and was a further 0.05 to 0.36 eV uphill (2% to 13% of the error). In rev-vdW-DF2, 93 differences between them of over 0.3 eV (5.1 on average) were 15% off, and 95% had the right sign. So rev-vdW-DF2 missed our pass mark (0.5 eV and 15%). For 3 that burn two precursors' ligands, the mean absolute error was 5.53 eV (8.9% of the mean size) in rev-vdW-DF2, 4.46 (7.1%) in r²SCAN+rVV10, 5.67 (9.1%) in optB88-vdW and 4.88 (7.8%) in RPBE. So rev-vdW-DF2 missed our pass mark (the same).", "Against 15 barriers of small molecules on Ru, Rh, Ir and NiAl, derived from measurements (three are those of functionals that match molecular beams, one of them RPBE), the mean absolute error was 0.41 eV (46% of the mean size) in rev-vdW-DF2, 0.50 (55%) in r²SCAN+rVV10, 0.35 (39%) in optB88-vdW and 0.16 (18%) in RPBE. On average rev-vdW-DF2 put the 7 from the gas 0.56 eV (77%) too low, the 5 splittings on the surface 0.29 eV (31%) too low and the 3 recombinations 0.28 eV (22%) too high. In rev-vdW-DF2, 29 differences between them of over 0.2 eV (0.87 on average) were 58% off, and 86% had the right sign. So rev-vdW-DF2 missed our pass mark (0.2 eV and 25%, with differences under 50% off and 85% right in sign). RPBE met it. Trends between faces are barely tested. No measured case had a halogen, a precursor or a large ligand, or was on Mo or a silicide.", "Against 9 binding energies of H, O and small molecules on Ru, Rh and Ir, derived from measurements, the mean absolute error was 0.33 eV (29% of the mean size) in rev-vdW-DF2, 0.49 (43%) in r²SCAN+rVV10, 0.33 (29%) in optB88-vdW and 0.29 (25%) in RPBE. In rev-vdW-DF2, all of them were too strong. RPBE's error is mostly that of NH₃ and two alkanes, which it binds too weakly or not at all. In rev-vdW-DF2, 7 differences between them of over 0.2 eV (0.61 on average) were 25% off, and 100% had the right sign. So rev-vdW-DF2 missed our pass mark (0.2 eV and 25%, with differences under 50% off and 85% right in sign). Trends between faces are barely tested. No measured case had a halogen, a precursor or a large ligand, or was on Mo or a compound."], "this_network": {"fragments": 58, "steps": {"with a saddle": 88, "with no saddle on their lowest proposed path": 1, "with an estimated top": 1}, "layers": 11}, "how_steps_are_given": "Each functional's list is the reaction energy and the barrier (electronic, in eV), and log10 of the rate constant per second at 200, 300 and 400 °C. All are for the bare face, and count from reactants that lie apart, so crowding changes them. A rate is the constant times each reactant's coverage, and a landing's is for one site at its dose's pressure. The bonds and the prefactor are rev-vdW-DF2's, and the prefactor goes with the electronic barrier at 300 °C. The lists of fastest steps rank only scissions, chosen transfers and desorption, and not additions or most other reverse steps, which may be faster.", "cycle": {"simulation": "rev-vdW-DF2's at 400 °C", "outcome": "unlimited growth, with solid C favoured", "its last cycle's balance for each Rh atom, to two figures, without traces but with side reactions, which an endless supply of gas can make huge": "Rh(CH2CHCH2)3(g) + 0.25 CH3CH2OH(g) → Rh(s) + 0.098 CH3CHO(g) + 0.13 CH2CO(g) + 4.5 C2H2(g) + 3.4 H2(g)", "route": "One closed route along that cycle's net flows, for one unit of Rh. Others run beside it, so its net reaction needn't be the balance. On balance this route takes up no CH3CH2OH.", "net": {"reaction": "Rh(CH2CHCH2)3(g) → Rh(s) + 9/2 C2H2(g) + 3 H2(g)", "electronic energy, and free energy at 200, 300 and 400 °C with each gas at 1 bar, in eV": {"rev-vdW-DF2": [9.83, 4.28, 3.32, 2.35], "r²SCAN+rVV10": [10.6, 5.05, 4.09, 3.12], "optB88-vdW": [9.57, 4.02, 3.06, 2.09], "RPBE": [8.92, 3.36, 2.4, 1.43]}, "agreement": "The functionals agree on the sign at 300 °C, where they differ by up to 1.69 eV, or 53% of its mean size.", "by_other_methods": {"about": "Enthalpy at 298 K, partly from measurement. The gases and the solid's free atoms are in each method, in Gaussians, with rev-vdW-DF2's vibrations. The atoms condense by their elements' measured enthalpies of sublimation (CRC Handbook, 2000), and a compound forms from its elements in rev-vdW-DF2. It has no spin–orbit coupling, whose lowering of a heavy atom would put deposition further downhill. No rate or simulation uses it. Against the tabulated enthalpies of 12 reductions of gaseous halides and oxides by H₂, the mean absolute error was 0.46 eV (20% of the mean size) in ωB97M-V, 0.55 (23%) in ωB97M(2) and 0.35 (15%) in CCSD(T). So ωB97M-V missed our pass mark (0.5 eV and 15%). On the 26 reactions by which the slabs' methods were checked, the mean absolute error was 0.72 eV (21% of the mean size) in ωB97M-V, 0.85 (25%) in ωB97M(2) and 0.32 (9.4%) in CCSD(T). On the 3 that burn ligands, the mean absolute error was 1.68 eV (2.7% of the mean size) in ωB97M-V, 1.68 (2.7%) in ωB97M(2) and 0.32 (2.1%) in CCSD(T) (on the 1 that gave a value). No scored case had Rh or Ir.", "enthalpy_at_25_°C_eV": {"CCSD(T)": 8.2, "ωB97M-V": 8.04, "ωB97M(2)": 8.66}}}, "doses": [{"dose": "Rh(CH2CHCH2)3", "sum": "Rh(CH2CHCH2)3(g) → Rh(s) + 9/2 C2H2(g) + 3 H2(g)", "steps": [{"step": "Rh(CH2CHCH2)3(g) → Rh(CH2CHCH2)3*", "rev-vdW-DF2": [-2.86, 0.0, 3.7, 3.7, 3.7], "r²SCAN+rVV10": [-3.39, 0.0, 3.7, 3.7, 3.7], "optB88-vdW": [-2.84, 0.0, 3.7, 3.7, 3.7], "RPBE": [-0.22, 0.0, 0.7, 0.2, -0.1]}, {"step": "Rh(CH2CHCH2)3* → Rh(CH2CHCH2)2(CH2CHCH)* + H*", "rev-vdW-DF2": [-0.78, 0.2, 11.9, 12.2, 12.3], "r²SCAN+rVV10": [-0.87, 0.2, 11.9, 12.1, 12.3], "optB88-vdW": [-0.7, 0.23, 11.5, 11.8, 12.0], "RPBE": [-0.73, 0.22, 11.7, 12.0, 12.2], "bonds_at_the_saddle": "C–H 1.56 Å", "log10_prefactor": 13.9}, {"step": "Rh(CH2CHCH2)2(CH2CHCH)* → Rh(CH2CHCH2)2* + CH2CHCH*", "rev-vdW-DF2": [-0.1, 0.16, 11.5, 11.8, 12.0], "r²SCAN+rVV10": [-0.18, 0.15, 11.6, 11.9, 12.1], "optB88-vdW": [-0.08, 0.17, 11.4, 11.7, 11.9], "RPBE": [-0.31, 0.14, 11.8, 12.0, 12.2], "bonds_at_the_saddle": "Rh–C 2.67 Å", "log10_prefactor": 13.2}, {"step": "Rh(CH2CHCH2)2* → Rh(CH2CHCH2)(CH2CHCH)* + H*", "rev-vdW-DF2": [-0.5, 0.34, 9.9, 10.4, 10.7], "r²SCAN+rVV10": [-0.62, 0.27, 10.7, 11.0, 11.3], "optB88-vdW": [-0.41, 0.45, 8.8, 9.4, 9.9], "RPBE": [-0.34, 0.49, 8.4, 9.1, 9.6], "bonds_at_the_saddle": "C–H 1.39 Å", "log10_prefactor": 13.4}, {"step": "Rh(CH2CHCH2)(CH2CHCH)* → Rh(CH2CHCH2)* + CH2CHCH*", "rev-vdW-DF2": [0.38, 0.4, 9.1, 9.8, 10.4], "r²SCAN+rVV10": [0.45, 0.46, 8.5, 9.4, 10.0], "optB88-vdW": [0.4, 0.43, 8.8, 9.6, 10.2], "RPBE": [0.1, 0.2, 11.3, 11.6, 11.9], "bonds_at_the_saddle": "Rh–C 3.12 Å", "log10_prefactor": 13.4}, {"step": "Rh(CH2CHCH2)* → Rh* + CH2CHCH2*", "rev-vdW-DF2": [0.16, 0.38, 8.5, 9.1, 9.5], "r²SCAN+rVV10": [0.1, 0.34, 9.0, 9.5, 9.8], "optB88-vdW": [0.17, 0.41, 8.1, 8.8, 9.2], "RPBE": [0.56, 0.82, 3.8, 5.2, 6.2], "bonds_at_the_saddle": "Rh–C 2.18 Å", "log10_prefactor": 12.4}, {"step": "CH2CHCH2* → CH2CHCH* + H*", "rev-vdW-DF2": [0.06, 0.53, 8.2, 9.0, 9.5], "r²SCAN+rVV10": [0.0, 0.5, 8.6, 9.3, 9.8], "optB88-vdW": [0.17, 0.66, 6.9, 7.9, 8.6], "RPBE": [0.19, 0.68, 6.7, 7.7, 8.4], "bonds_at_the_saddle": "C–H 1.60 Å", "log10_prefactor": 13.7}, {"step": "CH2CHCH* → CH2CHC* + H*", "times": "3", "rev-vdW-DF2": [-0.22, 0.32, 10.7, 11.1, 11.4], "r²SCAN+rVV10": [-0.28, 0.3, 10.9, 11.3, 11.5], "optB88-vdW": [-0.15, 0.4, 9.9, 10.4, 10.8], "RPBE": [-0.17, 0.38, 10.1, 10.6, 11.0], "bonds_at_the_saddle": "C–H 1.57 Å", "log10_prefactor": 13.9}, {"step": "CH2CHC* → CHCHC* + H*", "times": "3", "rev-vdW-DF2": [0.02, 0.55, 8.4, 9.2, 9.8], "r²SCAN+rVV10": [-0.09, 0.49, 9.1, 9.8, 10.3], "optB88-vdW": [0.13, 0.66, 7.2, 8.2, 9.0], "RPBE": [0.15, 0.68, 7.0, 8.1, 8.9], "bonds_at_the_saddle": "C–H 1.58 Å", "log10_prefactor": 14.1}, {"step": "CHCHC* → CCHC* + H*", "times": "3", "rev-vdW-DF2": [0.23, 0.75, 6.4, 7.6, 8.4], "r²SCAN+rVV10": [0.19, 0.75, 6.4, 7.6, 8.4], "optB88-vdW": [0.32, 0.84, 5.5, 6.8, 7.8], "RPBE": [0.29, 0.81, 5.8, 7.1, 8.0], "bonds_at_the_saddle": "C–H 1.63 Å", "log10_prefactor": 14.2}, {"step": "CCHC* → CHC* + C*", "times": "3", "rev-vdW-DF2": [-0.02, 1.13, 2.1, 4.2, 5.6], "r²SCAN+rVV10": [-0.18, 1.13, 2.2, 4.2, 5.6], "optB88-vdW": [0.04, 1.13, 2.2, 4.2, 5.6], "RPBE": [0.07, 1.18, 1.6, 3.7, 5.2], "bonds_at_the_saddle": "C–C 2.15 Å", "log10_prefactor": 14.1}, {"step": "C* + H* → CH*", "times": "3/2", "rev-vdW-DF2": [-0.28, 0.74, 5.5, 6.9, 7.8], "r²SCAN+rVV10": [-0.17, 0.82, 4.7, 6.2, 7.3], "optB88-vdW": [-0.35, 0.74, 5.5, 6.9, 7.9], "RPBE": [-0.37, 0.73, 5.6, 7.0, 8.0], "bonds_at_the_saddle": "C–H 1.61 Å", "log10_prefactor": 13.4}, {"step": "CH* + C* → CHC*", "times": "3/2", "rev-vdW-DF2": [0.45, 1.33, -1.1, 1.3, 3.1], "r²SCAN+rVV10": [0.57, 1.42, -2.1, 0.5, 2.4], "optB88-vdW": [0.45, 1.31, -1.0, 1.5, 3.2], "RPBE": [0.42, 1.3, -0.8, 1.6, 3.3], "bonds_at_the_saddle": "C–C 2.29 Å", "log10_prefactor": 13.0}, {"step": "CHC* + H* → C2H2*", "times": "9/2", "rev-vdW-DF2": [-0.27, 0.7, 6.0, 7.3, 8.3], "r²SCAN+rVV10": [-0.17, 0.75, 5.4, 6.8, 7.8], "optB88-vdW": [-0.4, 0.7, 6.0, 7.3, 8.3], "RPBE": [-0.39, 0.7, 6.0, 7.3, 8.2], "bonds_at_the_saddle": "C–H 1.61 Å", "log10_prefactor": 13.5}, {"step": "C2H2* → C2H2(g)", "times": "9/2", "rev-vdW-DF2": [2.86, 2.86, -13.0, -7.8, -4.2], "r²SCAN+rVV10": [3.15, 3.15, -16.1, -10.4, -6.4], "optB88-vdW": [2.71, 2.71, -11.5, -6.6, -3.1], "RPBE": [2.1, 2.1, -5.0, -1.2, 1.5], "log10_prefactor": 17.3}, {"step": "2 H* → H2*, with no saddle by assumption", "times": "3", "note": "Many starts of H2* fell apart as they relaxed on the learned potential PET-MAD, so the simulation lets it split and rejoin with no saddle, beside any path that has one. DFT didn't test that.", "reaction_energy_eV": {"rev-vdW-DF2": 0.57, "r²SCAN+rVV10": 0.62, "optB88-vdW": 0.53, "RPBE": 0.53}}, {"step": "H2* → H2(g)", "times": "3", "rev-vdW-DF2": [0.47, 0.47, 9.4, 10.2, 10.7], "r²SCAN+rVV10": [0.65, 0.65, 7.4, 8.6, 9.3], "optB88-vdW": [0.39, 0.39, 10.3, 10.9, 11.3], "RPBE": [0.22, 0.22, 12.0, 12.3, 12.6], "log10_prefactor": 14.3}, {"step": "Rh* → Rh(s)", "reaction_energy_eV": {"rev-vdW-DF2": -1.55, "r²SCAN+rVV10": -1.62, "optB88-vdW": -1.47, "RPBE": -1.36}}]}]}, "competing_reactions": {"fastest_steps_of_each_reactant_and_ligand": {"Rh(CH2CHCH2)3*": [{"step": "Rh(CH2CHCH2)3* → Rh(CH2CHCH2)2* + CH2CHCH2*", "rev-vdW-DF2": [-0.93, 0.0, 13.0, 13.1, 13.1], "r²SCAN+rVV10": [-1.04, 0.0, 13.0, 13.1, 13.1], "optB88-vdW": [-0.96, 0.02, 13.0, 13.1, 13.1], "RPBE": [-1.23, 0.0, 13.0, 13.1, 13.1], "bonds_at_the_saddle": "Rh–C 2.63 Å", "log10_prefactor": 13.1}, {"step": "Rh(CH2CHCH2)3* → Rh(CH2CHCH2)2(CH2CHCH)* + H*", "values": "as above"}, {"step": "Rh(CH2CHCH2)3* + H* → Rh(CH2CHCH2)2* + CH3CHCH2*", "note": "Its top isn't a converged saddle, but is held where a learned potential's was.", "rev-vdW-DF2": [-0.54, 0.28, 11.2, 11.8, 12.2], "r²SCAN+rVV10": [-0.57, 0.31, 10.8, 11.5, 12.0], "optB88-vdW": [-0.65, 0.24, 11.6, 12.2, 12.6], "RPBE": [-1.05, 0.05, 13.0, 13.1, 13.1], "log10_prefactor": 14.3}, {"step": "Rh(CH2CHCH2)3* → Rh(CH2CHCH2)3(g)", "rev-vdW-DF2": [2.86, 2.86, -12.1, -6.6, -2.8], "r²SCAN+rVV10": [3.39, 3.39, -17.6, -11.2, -6.8], "optB88-vdW": [2.84, 2.84, -11.9, -6.5, -2.7], "RPBE": [0.22, 0.22, 13.0, 13.1, 13.1], "log10_prefactor": 18.5}], "CH3CH2OH*": [{"step": "CH3CH2OH* → CH3CH2OH(g)", "rev-vdW-DF2": [0.75, 0.75, 8.9, 10.1, 11.0], "r²SCAN+rVV10": [0.95, 0.95, 6.8, 8.4, 9.5], "optB88-vdW": [0.81, 0.81, 8.3, 9.6, 10.5], "RPBE": [-0.05, 0.0, 13.0, 13.1, 13.1], "log10_prefactor": 16.8}, {"step": "CH3CH2OH* → CH3CHOH* + H*", "rev-vdW-DF2": [-0.14, 0.68, 7.4, 8.4, 9.1], "r²SCAN+rVV10": [-0.23, 0.71, 7.0, 8.1, 8.8], "optB88-vdW": [-0.05, 0.77, 6.4, 7.6, 8.4], "RPBE": [0.11, 0.73, 6.8, 7.9, 8.7], "bonds_at_the_saddle": "C–H 1.54 Å", "log10_prefactor": 14.3}, {"step": "CH3CH2OH* → CH3CH2O* + H*", "rev-vdW-DF2": [-0.24, 0.8, 6.5, 7.6, 8.4], "r²SCAN+rVV10": [-0.34, 0.84, 6.0, 7.2, 8.0], "optB88-vdW": [-0.19, 0.85, 6.0, 7.2, 8.0], "RPBE": [-0.02, 0.95, 4.9, 6.2, 7.2], "bonds_at_the_saddle": "O–H 1.54 Å", "log10_prefactor": 14.6}], "CH2CHCH2*": [{"step": "CH2CHCH2* → CH2CHCH* + H*", "values": "as above"}]}, "the_precursor_alone": {"about": "One dose and purge of the precursor on the clean face at 400 °C, in rev-vdW-DF2's simulation.", "gases_given_off_less_taken_up_per_nm2": {"H2(g)": 9.4, "C2H2(g)": 1.9, "Rh(CH2CHCH2)3(g)": -1.7}, "left_on_each_nm2": {"CCHC*": 3.6, "C2*": 0.53, "C*": 0.11}, "one_of_its_routes": "Rh(CH2CHCH2)3(g) → Rh(s) + 3 CCHC* + 6 H2(g)", "steps": [{"step": "Rh(CH2CHCH2)3(g) → Rh(CH2CHCH2)3*", "values": "as above"}, {"step": "Rh(CH2CHCH2)3* → Rh(CH2CHCH2)2* + CH2CHCH2*", "values": "as above"}, {"step": "Rh(CH2CHCH2)2* → Rh(CH2CHCH2)(CH2CHCH)* + H*", "values": "as above"}, {"step": "Rh(CH2CHCH2)(CH2CHCH)* → Rh(CH2CHCH2)* + CH2CHCH*", "values": "as above"}, {"step": "Rh(CH2CHCH2)* → Rh* + CH2CHCH2*", "values": "as above"}, {"step": "CH2CHCH2* → CH2CHCH* + H*", "times": "2", "values": "as above"}, {"step": "CH2CHCH* → CH2CHC* + H*", "times": "3", "values": "as above"}, {"step": "CH2CHC* → CHCHC* + H*", "times": "3", "values": "as above"}, {"step": "CHCHC* → CCHC* + H*", "times": "3", "values": "as above"}, {"step": "2 H* → H2*, with no saddle by assumption", "times": "6", "values": "as above"}, {"step": "H2* → H2(g)", "times": "6", "values": "as above"}, {"step": "Rh* → Rh(s)", "values": "as above"}]}, "by_thermodynamics": {"about": "Each reactant's most favourable overall reaction by itself or with the film, whatever its rate, among the calculated solids and this network's gases, by rev-vdW-DF2's free energy at 300 °C.", "Rh(CH2CHCH2)3": {"reaction": "Rh(CH2CHCH2)3(g) → Rh(s) + 21/4 C(s) + 15/4 CH4(g)", "electronic energy, and free energy at 200, 300 and 400 °C with each gas at 1 bar, in eV": {"rev-vdW-DF2": [-5.27, -6.95, -7.27, -7.58], "r²SCAN+rVV10": [-5.4, -7.09, -7.41, -7.71], "optB88-vdW": [-5.31, -6.99, -7.31, -7.62], "RPBE": [-4.77, -6.46, -6.78, -7.08]}, "agreement": "The functionals agree on the sign at 300 °C, where they differ by up to 0.63 eV, or 9% of its mean size."}, "CH3CH2OH": {"reaction": "CH3CH2OH(g) → 1/2 CO2(g) + 3/2 CH4(g)", "electronic energy, and free energy at 200, 300 and 400 °C with each gas at 1 bar, in eV": {"rev-vdW-DF2": [-0.68, -1.36, -1.48, -1.6], "r²SCAN+rVV10": [-0.68, -1.36, -1.48, -1.6], "optB88-vdW": [-0.71, -1.4, -1.52, -1.63], "RPBE": [-0.92, -1.61, -1.72, -1.84]}, "agreement": "The functionals agree on the sign at 300 °C, where they differ by up to 0.24 eV, or 15% of its mean size."}}, "decomposition_in_the_gas": {"method": "Single points in Gaussian bases in our DFT code, on PBE0-D3(BJ) structures, for the single steps that a search with the learned potential OrbMol-v2 found likeliest. Saddles have transition-state theory's rates, and bonds that break without one a ceiling, from rejoining at every collision. The rates are for 10 Pa of the vapour in 100 Pa of N2, and are forward ones alone, so less is lost where the products rejoin. Surfaces, chains and routes of several steps aren't counted, and can be far faster. Against 5 measured rates of silanes' and aluminium alkyls' eliminations at high pressure, the rates were off by a mean factor of 18.1 in ωB97M-V, 19.8 in PBE0-D3(BJ) and 86.0 in r²SCAN-D4. As free-energy barriers, in ωB97M-V, 8 differences between them of over 0.2 eV (0.68 on average) were 29% off, and 100% had the right sign. So ωB97M-V missed our pass mark (tenfold, with differences under 50% off and 85% right in sign). No transition metal's rate was checked, nor the slowing at low pressure. These rates aren't in the simulation.", "Rh(CH2CHCH2)3": {"fastest_at_400_°C": "Rh(CH2CHCH2)3 → Rh(CH2CHCH2)2 + CH2CHCH2", "doubts": ["Some of these results are doubtful; see the notes after them."], "log10 of a ceiling on the calculated channels' forward rate per second at 200, 300 and 400 °C": {"ωB97M-V": [-1.8, 1.6, 3.9], "PBE0-D3(BJ)": [-2.3, 1.6, 4.2], "r²SCAN-D4": [-3.0, 1.0, 3.7], "ωB97M(2)": [-7.4, -2.7, 0.6], "CCSD(T)": [-5.3, -1.0, 2.1]}, "notes_on_the_results": {"doubts": ["The total lacks Rh(CH2CHCH2)3 → RhH(CH2CHCH2)2 + CH2CCH2, which has no rate but may be faster.", "ωB97M-V's energy of Rh(CH2CHCH2)3 → Rh(CH2CHCH2)2 + CH2CHCH2 is 34 kJ/mol below CCSD(T)'s 261 (both electronic), so the main value is unsure.", "The energy of Rh(CH2CHCH2)3 → Rh(CH2CHCH2)2 + CH2CHCH2 by ωB97M(2) lies 51 kJ/mol outside the other functionals' 221 to 227 (all electronic). Either side may be wrong."]}}, "CH3CH2OH": {"fastest_at_400_°C": "CH3CH2OH → C2H4 + H2O", "log10 of the calculated channels' forward rate per second at 200, 300 and 400 °C": {"ωB97M-V": [-16.4, -11.2, -7.5], "PBE0-D3(BJ)": [-16.1, -10.9, -7.2], "r²SCAN-D4": [-14.7, -9.7, -6.2], "ωB97M(2)": [-16.9, -11.6, -7.8], "CCSD(T)": [-17.1, -11.8, -7.9]}}}}, "simulated_growth": {"about": "Simulated every 25 °C. Growth is the metal's atoms a nm² in the last cycle, and counts from 0.15. It's unlimited, as in chemical vapour deposition, if it's over 30 or if a dose of the precursor by itself still deposits over a quarter as much after 200 to 1,900 s of it, on the shared steps, which lack any traps or routes that this cycle's add. That deposit may then still be changing, by tenfold or more. What one reactant deposits otherwise is named at about that share, and etching is a net loss of the metal. Such rates assume an endless supply of gas. Self-limited growth needn't be saturated, since the cycle may clear the residues that stop a reactant by itself. A window is where growth is self-limited, the metal's share of the deposit is within 9 at.% of the film's, the precursor doesn't go on depositing with its residues, and no foreign solid is named. One is named only if it's favoured at the end of every dose (in unlimited growth, of the precursor's), among the elements and the incomplete set of compounds, nearly all binary, that were calculated. The face also has to hold over one atom a nm² of each of its foreign elements, even if only in whole ligands, so a solid may be favoured within a window too. Of several, the one that gains most for each of its atoms is named, though another may be more stable. All four functionals put every checked deposition from a halide, a carbonyl or RuO4 too far uphill, by about half of its enthalpy's mean size, so a lack of growth, or etching, may be false even where they agree.", "doubt": "As the precursor lands, a ligand already lets go of much of its hold on the metal, so its binding includes that, and its first barriers aren't those of the whole molecule. Whether a search finds such a form is partly chance, and can make similar precursors' binding differ by over 2 eV. The precursor's carbon has no sink in the model's main runs, so any that stays shuts the face, and limits the growth by assumption. A lack of deposition by the precursor alone, or a window's upper end, is therefore no sign that it's stable. In the other limit, if its carbon can also become graphite with no barrier, which may be too easy, the precursor alone first goes on depositing at 175 °C in rev-vdW-DF2. Only bare C atoms and chains become graphite, so any other fragments can jam the face, and delay that by over 100 K.", "rev-vdW-DF2": {"outcomes": {"50 to 375 °C": "no growth of Rh, with solid C favoured", "400 to 650 °C": "unlimited growth, with solid C favoured"}, "°C": [100, 150, 200, 250, 300, 350, 400], "Rh in a cycle": [0, 0, 0, 0, 0.0051, 0.043, 0.36], "Rh from the precursor alone, with no sink for its carbon": [0, 0, 0, 0, 0.0053, 0.045, 0.34], "Rh from the precursor alone, if its residues can form solids, and its carbon graphite, with no barrier": [0, 0, 1.4, 2.3, 20, 260, 140000], "C left in broken ligands by its first dose": [12, 12, 12, 12, 12, 12, 12], "at_375_°C_where_the_cycles_give_no_growth": {"left_on_each_nm2": {"CCHC*": 3.7, "C2*": 0.38, "C*": 0.087}, "most_limiting_step": "C2H2* → C2H2(g), in the dose and purge of Rh(CH2CHCH2)3. Its barrier on the bare face is 2.86 eV. Made ten times faster both ways, it raises the growth a few cycles later from 0.13 to 4.3, the most of 20 tried that pile up no residue. Over the last 20 of 200 more cycles the mean growth is 4.3 with that haste, and 0.13 without."}}, "r²SCAN+rVV10": {"outcomes": {"50 to 400 °C": "no growth of Rh, with solid C favoured", "425 to 650 °C": "unlimited growth, with solid C favoured"}, "°C": [100, 150, 200, 250, 300, 350, 400], "Rh in a cycle": [0, 0, 0, 0, 0, 0.0095, 0.072], "Rh from the precursor alone, with no sink for its carbon": [0, 0, 0, 0, 0, 0.01, 0.074], "Rh from the precursor alone, if its residues can form solids, and its carbon graphite, with no barrier": [0, 0, 1.4, 1.6, 7.0, 75, 140000], "C left in broken ligands by its first dose": [12, 12, 12, 12, 12, 12, 12], "at_400_°C_where_the_cycles_give_no_growth": {"left_on_each_nm2": {"CCHC*": 3.6, "C2*": 0.53, "C*": 0.12}, "most_limiting_step": "C2H2* → C2H2(g), in the dose and purge of Rh(CH2CHCH2)3. Its barrier on the bare face is 3.15 eV. Made ten times faster both ways, it raises the growth a few cycles later from 0.072 to 3.2, the most of 23 tried that pile up no residue. Over the last 20 of 200 more cycles the mean growth is 3.2 with that haste, and 0.072 without."}}, "optB88-vdW": {"outcomes": {"50 to 275 °C": "no growth of Rh, with solid C favoured", "300 to 650 °C": "unlimited growth, with solid C favoured"}, "°C": [100, 150, 200, 250, 300, 350, 400], "Rh in a cycle": [0, 0, 0, 0.028, 0.39, 2.7, 5.6], "Rh from the precursor alone, with no sink for its carbon": [0, 0, 0, 0.029, 0.4, 2.7, 5.5], "Rh from the precursor alone, if its residues can form solids, and its carbon graphite, with no barrier": [0, 0.0058, 1.4, 3.6, 43, 470, 140000], "C left in broken ligands by its first dose": [12, 12, 12, 12, 12, 12, 12], "at_275_°C_where_the_cycles_give_no_growth": {"left_on_each_nm2": {"CCHC*": 3.9, "C2*": 0.078}, "most_limiting_step": "C2H2* → C2H2(g), in the dose and purge of Rh(CH2CHCH2)3. Its barrier on the bare face is 2.71 eV. Made ten times faster both ways, it raises the growth a few cycles later from 0.12 to 2.2, the most of 10 tried that pile up no residue. Over the last 20 of 200 more cycles the mean growth is 2.2 with that haste, and 0.12 without."}}, "RPBE": {"outcomes": {"50 to 650 °C": "no growth of Rh, with solid C favoured"}, "°C": [100, 150, 200, 250, 300, 350, 400], "Rh in a cycle": [0, 0, 0, 0, 0.008, 0.028, 0.048], "Rh from the precursor alone, with no sink for its carbon": [0, 0, 0, 0, 0, 0.011, 0.046], "Rh from the precursor alone, if its residues can form solids, and its carbon graphite, with no barrier": [0, 1.1, 20, 34, 22, 16, 11], "C left in broken ligands by its first dose": [9.2, 7.8, 5.4, 4.3, 4.0, 3.9, 3.8], "at_400_°C_where_the_cycles_give_no_growth": {"left_on_each_nm2": {"C*": 3.4, "C2*": 0.98}, "most_limiting_step": "C2H2* → C2H2(g), in the dose and purge of Rh(CH2CHCH2)3. Its barrier on the bare face is 2.10 eV. Made ten times faster both ways, it raises the growth a few cycles later from 0.048 to 0.25, the most of 12 tried that pile up no residue. Over the last 20 of 200 more cycles the mean growth is 0.25 with that haste, and 0.048 without."}}, "rev-vdW-DF2, if every adsorbate crowds every other": {"50 to 425 °C": "no growth of Rh, with solid C favoured", "450 to 650 °C": "unlimited growth, with solid C favoured"}}, "one_simulated_cycle": {"about": "Cycle 3 of rev-vdW-DF2's simulation at 400 °C, on each nm². Only the largest amounts are given.", "doses": [{"dose": "Rh(CH2CHCH2)3", "gases_given_off_less_taken_up": {"C2H2(g)": 1.6, "H2(g)": 1.1, "Rh(CH2CHCH2)3(g)": -0.36}, "left_after_its_purge": {"CCHC*": 3.6, "C2*": 0.53, "C*": 0.11}}, {"dose": "CH3CH2OH", "gases_given_off_less_taken_up": {"H2(g)": 0.14, "CH3CH2OH(g)": -0.089, "CH2CO(g)": 0.046, "CH3CHO(g)": 0.035, "C2H2(g)": 0.023, "CH2CHOH(g)": 0.0065}, "left_after_its_purge": {"CCHC*": 3.5, "C2*": 0.57, "C*": 0.15}}]}, "simulated_window_up_to_400_°C": {"rev-vdW-DF2": "none", "r²SCAN+rVV10": "none", "optB88-vdW": "none", "RPBE": "none", "agreement": "No functional has one.", "rev-vdW-DF2, if every adsorbate crowds every other": "none"}}